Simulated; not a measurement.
{"formula": "Tl3AsSe4", "space_group": "Pnma", "property": "relaxed structure and formation energy", "method": {"name": "r²SCAN+rVV10", "program": "our DFT code"}, "notes": ["A learned potential took the relaxation's first steps, and DFT finished it. No distortion of lower symmetry was looked for, except any that an order of spins or orbitals brings, so the crystal may be unstable against one.", "The values with spin–orbit coupling rest on a further run, with no atom moved. All the others leave it out. In our tests on six compounds, our DFT code and VASP differed by 0.01 eV per atom on average in the coupling's effect on the formation energy.", "The hull is built from a list of measured and predicted phases of these elements, in the same method. Most of those were relaxed by a learned potential and then loosely by DFT, which in a few left the potential's cell as it was.", "Without spin–orbit coupling, which lowers free atoms of Tl, Pb, Bi and Po, the cohesive energy is too high.", "A label such as Tl1 counts that element's sites, in the structure's order.", "The formation energy is relative to hcp Tl, grey As and trigonal Se.", "Our list of phases has no other structure of this formula, so none was compared.", "Without spin–orbit coupling, a narrow gap in r²SCAN+rVV10 of a compound of Sb, Te, Hg or Tl can be too wide as well as too narrow."], "values": {"formation_energy_eV_per_atom": -0.334, "energy_above_hull_meV_per_atom": 0, "cohesive_energy_eV_per_atom": 2.95, "band_gap_eV": 0.94, "gap_is_direct": false, "least_direct_gap_eV": 0.99, "density_g_per_cm3": 7.02, "volume_Å3_per_atom": 29.67, "magnetic_order": "none", "formation_energy_with_spin_orbit_eV_per_atom": -0.282, "band_gap_with_spin_orbit_eV": 0.87, "least_direct_gap_with_spin_orbit_eV": 0.94, "dimensions_of_bonding": 3, "is_polar": false, "nearest_neighbours_Å": {"As–Se": 2.33, "Tl–Se": 3.14}, "neighbours": {"Tl1": "5 Se at 3.14 to 3.45 Å and 2 Tl at 3.79 Å [2 more Se at 3.90 Å]", "Tl2": "7 Se at 3.18 to 3.57 Å and 1 Tl at 3.79 Å", "As": "4 Se (2 at 2.33, 1 at 2.34 and 1 at 2.35 Å) [AsSe₄ tetrahedron]", "Se1": "1 As at 2.35 Å and 5 Tl (2 at 3.18, 1 at 3.27 and 2 at 3.30 Å)", "Se2": "1 As at 2.34 Å and 6 Tl at 3.16 to 3.57 Å", "Se3": "1 As at 2.33 Å and 4 Tl at 3.14 to 3.54 Å"}, "shortest_distances_of_other_pairs_Å": {"Tl–As": 3.72}, "lowest_mixture_of_other_formulas": [{"formula": "Tl3AsSe3", "space_group": "P2_13", "share_of_atoms": 0.875, "formation_energy_eV_per_atom": -0.374, "structure_is_by_analogy": true}, {"formula": "Se", "share_of_atoms": 0.125}], "energy_above_that_mixture_meV_per_atom": -7}, "structure": {"cell": {"a": 9.147, "b": 11.038, "c": 9.403}, "sites": [["Tl", "4c", 0.1065, 0.25, 0.1146], ["Tl", "8d", 0.0645, 0.5491, 0.3081], ["As", "4c", 0.2154, 0.25, 0.5279], ["Se", "4c", 0.1879, 0.25, 0.7761], ["Se", "4c", 0.4812, 0.25, 0.0724], ["Se", "8d", 0.1534, 0.5773, 0.9654]], "relaxed_in": "r²SCAN+rVV10", "before_relaxation": {"source": "a calculated one from the Materials Project", "space_group": "Pnma", "cell": {"a": 9.315, "b": 11.228, "c": 9.553}, "sites": [["Tl", "4c", 0.1048, 0.25, 0.1121], ["Tl", "8d", 0.0675, 0.5525, 0.308], ["As", "4c", 0.2192, 0.25, 0.5271], ["Se", "4c", 0.188, 0.25, 0.771], ["Se", "4c", 0.4909, 0.25, 0.073], ["Se", "8d", 0.1512, 0.5801, 0.9668]]}}, "notes_on_the_results": {"notes": ["Through its 5 Se, Tl1 shares edges with 6 Tl and 1 As, and corners with 8 Tl (Tl–Se–Tl 100 to 138°) and 3 As. Through its 7 Se, Tl2 shares a face with 1 Tl, edges with 7 Tl and 3 As, and corners with 10 Tl and 1 As. Through its 4 Se, As shares edges with 7 Tl, and corners with 5 Tl.", "The relaxed crystal is itself among the listed phases, one from the Materials Project, and the Materials Project or the COD lists a sample in its space group.", "No moments survive from a start with parallel spins.", "The band gap is indirect, from a point near k = (0, 0, 0.4) to a point near k = (0, 0, 0.23). At their nearest, the two edges' k-points lie 0.11 Å⁻¹ apart. The least direct gap lies at a point near k = (0, 0, 0.23). Here k is in the reciprocal axes of the conventional cell."], "on_the_method": {"known_error": "On compounds with a large volume per atom in our tests, it missed measured formation enthalpies by 0.06 eV per atom and volumes by 1.7% on average. Its competing phases and elements may have used any of our builds. Put on one zero, their energies agreed within 0.13 meV per atom in nine of ten, but about one magnetic run in fifty ended in another state."}}, "run_times": {"relaxation_and_ground_state": ["The learned potential PET-MAD, first guess at the structure, which DFT may not use (32 atoms): 8 s on 4 vCPUs (AMD EPYC).", "Our DFT code, r²SCAN+rVV10 single point, 2 runs (32 atoms): 40 s (3×3×3 k-mesh) and 78 s (12 k-points, spin-polarised) on 4 vCPUs (Intel Xeon 6975P-C).", "Our DFT code, r²SCAN+rVV10 relaxation (32 atoms, 12 k-points, 9 steps): 1.9 min on 4 vCPUs (Intel Xeon 6975P-C).", "Our DFT code, r²SCAN+rVV10 relaxation, 2 runs (32 atoms): 4 s (54 k-points, 2 steps) and 5 s (24 k-points, 6 steps) on one H100 GPU.", "Our DFT code, r²SCAN+rVV10 single point with band energies (32 atoms, 36 k-points, bands at 56 k-points): 58 s on 16 vCPUs (Intel Xeon).", "Our DFT code, r²SCAN+rVV10 single point with band energies, 2 runs (32 atoms, 36 k-points): 3 s (bands at 16 k-points) and 3 s (bands at 19 k-points) on one H100 GPU.", "Our DFT code, r²SCAN+rVV10+SOC single point with band energies (32 atoms, 3×3×3 k-mesh, bands at 15 k-points): 82 s on 16 vCPUs (AMD EPYC).", "Together these used 53 vCPU-minutes and 16 s of an H100."]}}